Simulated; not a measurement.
{"formula": "K3Pu3SbSe8", "space_group": "R-3m", "property": "Mössbauer parameters", "of": {"nucleus": "121Sb"}, "method": {"name": "r²SCAN+rVV10", "program": "dft", "known_error": "In our tests its isomer shifts missed 16 measured ones by 0.5 mm/s on average, and its quadrupole couplings missed 83 measured ones of various elements, three of them Sb's, by 10% in the median."}, "notes": ["The parameters are for atoms at rest. Velocities are for the γ ray of 37.13 keV. The coupling is eQVzz, for the ground level's tabulated quadrupole moment Q of −543 mb (Stone, IAEA, INDC(NDS)-0833, 2021).", "The hyperfine field rests on the calculated magnetic order, leaves out its orbital and dipolar parts, and isn't given as a value. At Sb in Pd₂MnSb it was 15% too large (Phys. Rev. C 13, OSTI 7362589).", "The isomer shift is against InSb, from the density at the nucleus by a straight line that is fitted to the measured shifts of 16 sites. In our tests that line put InSb itself at +0.47 mm/s, and not at zero. How well it ranks similar crystals hasn't been tested.", "Spin–orbit coupling is left out, which can move the gradients at and beside Pu and Sb. In our tests it moved some heavy elements' by next to nothing, and Bi's in Bi₂Se₃ by over half.", "The gradients are those of the magnetic state, whose order, uneven filling of the orbitals or slight distortion can give a site a gradient or an asymmetry that the structure's symmetry forbids.", "The remaining notes are on the crystal's structure and ground state.", "A partly filled 5f shell has several states in r²SCAN, and a calculation can end in one that is up to 0.1 eV per atom above the lowest, with another gap and another ranking of the magnetic orders.", "r²SCAN+rVV10 can give a metal moments that are too large, or that the real one lacks, and can choose the wrong order."], "caution": "The crystal's structure or ground state is in some doubt; see the notes after the results.", "values": {"sites": {"Sb": {"isomer_shift_mm_per_s": -7.94, "quadrupole_coupling_mm_per_s": 1.84, "Vzz_1e21_V_per_m2": -4.2, "asymmetry": 0, "Vzz_axis": "along c", "contact_hyperfine_field_T": null}}}, "structure": {"cell": {"a": 8.452, "c": 22.655}, "sites": [["K", "9d", 0.5, 0, 0.5], ["Pu", "9e", 0.5, 0, 0], ["Sb", "3a", 0, 0, 0], ["Se", "6c", 0, 0, 0.2632], ["Se", "18h", 0.1671, 0.8329, 0.5991]], "relaxed_in": "r²SCAN+rVV10", "starting_structure": "a calculated one from the Alexandria database"}, "ground_state": {"method": "r²SCAN+rVV10", "program": "dft", "energy_above_hull_meV_per_atom": 18, "magnetic_order": "ferromagnetic", "kind_of_order_is_decided_in_this_method": false}, "notes_on_the_results": {"notes": ["At Sb the calculation gives a contact hyperfine field of −32.0 T, counted as positive along the crystal's net spin moment.", "By Löwdin's projections, Sb's valence shell holds 1.93 s and 2.34 p electrons, of which the p orbital along the axis of Vzz holds 0.82 electrons, and the two across it 0.76 each on average. These counts move charge from anions to cations, so they compare only between sites with like neighbours, and to about 0.03 electron. In our tests an imbalance of under 0.2 electron followed the gradient poorly. In a few test crystals an s electron was worth about −19 mm/s of shift, and a p electron +1.", "The remaining notes are on the crystal's structure and ground state.", "The ground state's moments on plutonium are the spins alone, without the orbital moments that spin–orbit coupling brings. The real moments on plutonium, and their order, may be quite different, or they may vanish.", "The magnetic order is undecided, since the lowest states are too close to rank with confidence.", "The ground state's Fermi level lies less than 0.1 eV below a gap of about 0.4 eV, with 1 hole between them for every 15 atoms. r²SCAN puts the filled 5f levels of plutonium too high and the empty ones too low, which can close a gap, and then makes its magnetic order unreliable."]}, "run_times": {"this_property": ["r²SCAN+rVV10 single point with electric field gradients, 2 runs (15 atoms, spin-polarised): 2.3 min (6×6×6 k-mesh) and 4.6 min (432 k-points) on 16 vCPUs (Intel Xeon).", "r²SCAN+rVV10 single point (15 atoms, 256 k-points, spin-polarised): 3.3 min on 16 vCPUs (Intel Xeon).", "Together these used 2.7 vCPU-hours."]}}